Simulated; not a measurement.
{"formula": "Hg3CdS4", "space_group": "Pmn2_1", "property": "point defect", "of": {"defect": "In on Cd's site"}, "method": {"name": "HSE06 supercell at one k-point, with the atoms held where r²SCAN+rVV10 left them after a search in PBEsol, and corrected for its size", "program": "VASP 6.6.1, with our DFT code for the band gap and the permittivities, and pydefect 0.10.1 for the correction"}, "notes": ["Charges from +1 to −1 were calculated, in a supercell of 48 atoms whose images lie 9.9 Å apart. There, at one mean-value k-point, away from Γ, VASP relaxed eleven defect structures with PBEsol, and then, with r²SCAN+rVV10, the best at each charge that the defect held. A relaxation stops, often at its first step in the second functional, once it is predicted to gain under 4 meV more in the first or 8 meV in the second, and that gain is counted. One that runs out of steps may have up to 50 meV left. The size correction (after Kumagai and Oba) uses a static permittivity of 15.6 to 16.8 by axis, from our DFT code's perturbation theory with r²SCAN. That functional gives this crystal a direct gap of only 0.31 eV, so the permittivity is a rough one, from a coarse k-mesh that avoids the points of high symmetry.", "A shallow level's depth isn't the hybrid's own, since the model takes its mass and permittivity from the study in r²SCAN."], "caution": "Some of these results are doubtful; see the notes after them.", "structure": {"cell": {"a": 8.323, "b": 7.209, "c": 6.791}, "sites": [["Hg", "2a", 0, 0.1672, 0], ["Hg", "4b", 0.2497, 0.3333, 0.4999], ["Cd", "2a", 0, 0.8327, 0.4997], ["S", "2a", 0, 0.1641, 0.6231], ["S", "2a", 0, 0.8332, 0.1262], ["S", "4b", 0.2486, 0.6673, 0.6229]], "relaxed_in": "r²SCAN+rVV10", "starting_structure": "a calculated one from the Alexandria database"}, "values": {"host_band_gap_eV": 0.89, "stable_charges": [1, 0], "transition_levels": [{"charges": "+1/0", "above_valence_band_eV": 0.89, "below_conduction_band_eV": 0.0, "kind": "shallow donor"}]}, "ground_state": {"method": "r²SCAN+rVV10", "program": "our DFT code", "energy_above_hull_meV_per_atom": 36, "magnetic_order": "none"}, "notes_on_the_results": {"notes": ["VASP then ran HSE06 on two of the defect's structures and on the perfect cell, with the atoms held. Those are the states that were stable in r²SCAN or might become so, and the hybrid hasn't tested any other charge. The valence-band top is the perfect cell's highest level, moved by r²SCAN's step from its k-point to the true top, and the gap of 0.9 eV is HSE06's by our DFT code. These values leave out spin–orbit coupling, which narrows the ground state's gap by 0.04 eV.", "As the Fermi level rises through the gap, the defect's charge goes from +1 to 0. (+1/0) is shallow: no deeper state of its electron was found, and a hydrogen-like model with a calculated band mass of 0.076 free-electron masses binds it by under 0.01 eV. No negative state was found to be stable in the gap.", "Counting from the valence-band top, the study from r²SCAN+rVV10's energies, in the same gap, has (+1/0) shallow, under 0.01 eV from the conduction-band bottom by a hydrogen-like model.", "At a charge of +1, it has 4 S at 2.46 Å, where Cd had 4 S at 2.53 Å.", "At a charge of −1 the extra electrons spread widely from each of the search's usual starting structures that settled in PBEsol, whose conduction band lies too low. So four distorted starting structures were relaxed again at a k-point where that band lies 0.57 eV higher. The lowest structure that kept those electrons localised was relaxed in r²SCAN+rVV10 at the usual k-point, and kept them there too.", "With so narrow a gap in r²SCAN the bands are far from parabolic, so the band mass is rough, and so is a shallow level's depth. Only the nearest neighbours are listed, so longer bonds may be left out.", "Another form of this crystal is 1 meV per atom lower, so this one may be unstable to a distortion that this supercell can't hold.", "The remaining notes are on the crystal's structure and ground state.", "In r²SCAN+rVV10, a gap as narrow as this crystal's is often half the real one, or less."], "on_the_method": {"known_error": "Twenty donors' levels were 0.13 eV from measured ones on average, but the eight deeper than 0.1 eV were 0.3 off and the worst 1.2."}}, "run_times": {"this_property": ["Our DFT code, r²SCAN single point, 2 runs (16 atoms): 17 s (24 k-points) and 50 s (96 k-points) on 4 vCPUs (AMD EPYC).", "Our DFT code, r²SCAN single point with band energies (16 atoms, 72 k-points, bands at 93 k-points): 28 s on 16 vCPUs (AMD EPYC).", "Our DFT code, r²SCAN single point with band energies (16 atoms, 72 k-points, bands at 4 k-points): 35 s on 4 vCPUs (AMD EPYC).", "Our DFT code, HSE06 single point (16 atoms, 54 k-points): 2.0 min on 32 vCPUs (AMD EPYC).", "Our DFT code, r²SCAN single point with band energies (16 atoms, 54 k-points, bands at 4 k-points): 30 s on 4 vCPUs (AMD EPYC).", "Our DFT code, r²SCAN DFPT permittivity and Born charges with their ground state (16 atoms, 24 k-points): 4.3 min on 16 vCPUs (AMD EPYC).", "Our DFT code, r²SCAN DFPT Γ-point phonons with their ground state (16 atoms, 24 k-points): 37 min on 16 vCPUs (AMD EPYC).", "pydefect, finite-size charge corrections, 12 runs: 2 to 4 s each on 4 vCPUs, summing to 29 s.", "Its runs, timed or not, include those on the perfect crystal, and the semilocal search for the defect's structures."]}}